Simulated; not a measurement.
{"formula": "TlPbI3", "space_group": "Cmcm", "property": "relaxed structure and ground state", "method": {"name": "PBEsol", "program": "dft", "in_general": "The crystal is relaxed with density functional theory in a plane-wave PAW code, using PBEsol, a GGA functional, with spin. DFT starts from a learned potential's guess (PET-MAD or PET-OMat) where that lies near the starting structure, and from the starting structure too where the guess goes far. A few collinear magnetic orders are tried wherever a moment survives, and the relaxation keeps the starting symmetry unless such an order lowers it. All this is at 0 K, for perfectly ordered crystals, without zero-point energy, spin–orbit coupling, a Hubbard U or long-range dispersion forces.", "caveats": ["Spin–orbit coupling, which is left out, may narrow this gap. In our tests on 186 insulators with lead, pooled over methods from PBE and r²SCAN to hybrids and G₀W₀, it took 0.3 eV off the gap in the median, and up to 1.4."]}, "structure": {"cell": {"a": 4.568, "b": 14.866, "c": 11.667}, "sites": [["Tl", "4c", 0, 0.2467, 0.25], ["Pb", "4a", 0, 0, 0], ["I", "4c", 0, 0.9161, 0.25], ["I", "8f", 0, 0.3554, 0.5576]], "relaxed_in": "PBEsol", "starting_structure": "a measured one from the Crystallography Open Database", "before_relaxation": {"space_group": "Cmcm", "cell": {"a": 4.625, "b": 14.885, "c": 11.857}, "sites": [["Tl", "4c", 0, 0.2489, 0.25], ["Pb", "4a", 0, 0, 0], ["I", "4c", 0, 0.9224, 0.25], ["I", "8f", 0, 0.3564, 0.5565]]}}, "values": {"volume_Å3_per_atom": 39.62, "density_g_per_cm3": 6.64, "formation_energy_eV_per_atom": -0.601, "band_gap_eV": 1.96, "least_direct_gap_eV": 1.96, "magnetic_order": "none"}, "measured": ["Measured at an unlisted temperature: a = 4.625 Å, b = 14.885 Å and c = 11.857 Å (Zeitschrift für Naturforschung B 32, 975, 1977; COD 7221381). The relaxed volume is 2.9% smaller. In the measured cell, the relaxed fractional coordinates put every atom within 0.10 Å of its measured place."], "notes_on_the_results": {"notes": ["Relaxed TlPbI₃: space group Cmcm, 10 atoms in the primitive cell, 39.62 Å³ per atom, 6.64 g/cm³", "Neighbours: Tl has 8 I (2 at 3.40, 4 at 3.54 and 2 at 3.94 Å). Pb has 6 I (2 at 3.17 and 4 at 3.21 Å) [PbI₆ octahedron, angles 86 to 94°]. I1 has 2 Pb at 3.17 Å and 2 Tl at 3.40 Å. I2 has 2 Pb at 3.21 Å (91° apart) and 3 Tl (2 at 3.54 and 1 at 3.94 Å).", "Formation energy: −0.601 eV per atom, from hcp Tl (space group P6_3/mmc), fcc Pb (space group Fm-3m) and solid I₂ (space group Cmce).", "Magnetism: no moments survive from a start with parallel spins.", "Band gap (PBEsol): 1.96 eV, direct, at the zone-boundary point k = (0, 1, 0). Spin–orbit coupling, which is left out, may narrow this gap. In our tests on 186 insulators with lead, pooled over methods from PBE and r²SCAN to hybrids and G₀W₀, it took 0.3 eV off the gap in the median, and up to 1.4. Here k is in the reciprocal axes of the conventional cell."]}, "run_times": {"this_calculation": ["PBEsol single point (10 atoms, 24 k-points, spin-polarised): 13 s on 4 vCPUs (AMD EPYC).", "PBEsol relaxation (10 atoms, 24 k-points, 7 steps): 43 s on 4 vCPUs (AMD EPYC).", "PBEsol relaxation (10 atoms, 120 k-points, 2 steps): 5 s on 16 vCPUs (AMD EPYC).", "PBEsol single point with band energies, 2 runs (10 atoms, 24 k-points): 6 s (bands at 4 k-points) and 17 s (bands at 49 k-points) on 4 vCPUs (AMD EPYC).", "Together these used 6.6 vCPU-minutes."]}}